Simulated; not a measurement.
{"formula": "Rh4AuIn3", "space_group": "P4/mmm", "property": "band gap", "method": {"name": "HSE06, without phonons or spin–orbit coupling", "program": "dft", "known_error": "In our tests HSE06 closed several narrow gaps, of up to 0.3 eV, and an optical one of 0.75 eV. A zero can also be false where the real crystal has a lower symmetry."}, "structure": {"cell": {"a": 4.503, "c": 6.403}, "sites": [["Rh", "4i", 0, 0.5, 0.254], ["Au", "1a", 0, 0, 0], ["In", "1b", 0, 0, 0.5], ["In", "1c", 0.5, 0.5, 0], ["In", "1d", 0.5, 0.5, 0.5]], "relaxed_in": "r²SCAN", "starting_structure": "a calculated one from the Alexandria database"}, "values": {"band_gap_eV": 0.0, "band_gap_with_spin_orbit_eV": null}, "ground_state": {"method": "r²SCAN", "program": "dft", "energy_above_hull_meV_per_atom": 24, "band_gap_eV": 0.0, "band_gap_with_spin_orbit_eV": 0.0, "magnetic_order": "none"}, "notes_on_the_results": {"notes": ["HSE06 with spin–orbit coupling wasn't run, since so plain a metal would have no gap with it either."]}, "run_times": {"this_property": ["HSE06 single point with band energies (8 atoms, 108 k-points, bands at 5 k-points): 24 s on 16 vCPUs (AMD EPYC)."]}}